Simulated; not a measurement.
{"formula": "Tl2UBr6", "space_group": "P-1", "property": "band gap", "method": {"name": "HSE06, without phonons or spin–orbit coupling", "program": "dft", "known_error": "We have no test on such magnets, and in our tests on four magnetic dioxides of actinides HSE06 missed the measured gap by 0.3 eV on average."}, "notes": ["The least direct gap is taken within one spin.", "Spin–orbit coupling, which is left out, splits a partly filled f shell, and may change this gap markedly.", "Coordinates of k are in the reciprocal axes of the conventional cell.", "The remaining notes are on the crystal's structure and ground state.", "A partly filled 5f shell has several states in r²SCAN, and a calculation can end in one that is up to 0.1 eV per atom above the lowest, with another gap and another ranking of the magnetic orders. An order of the 5f electrons can distort a crystal far more here than it really does: in our tests it strained a cubic one by 3.5%.", "The ground state's moments on uranium are the spins alone, without the orbital moments that spin–orbit coupling brings. The real moments on uranium, and their order, may be quite different, or they may vanish.", "r²SCAN puts the filled 5f levels of uranium too high and the empty ones too low, so the real gap may be much wider than r²SCAN's, as it was by 1.5 to 2 eV in our tests of three dioxides.", "r²SCAN+rVV10 can choose the wrong magnetic order, or give one to a crystal that really has none."], "caution": "The crystal's structure or ground state is in some doubt; see the notes after the results.", "structure": {"cell": {"a": 7.465, "b": 7.496, "c": 7.499, "alpha": 117.74, "beta": 90.79, "gamma": 119.56}, "sites": [["Tl", "2i", 0.2561, 0.5007, 0.7236], ["U", "1a", 0, 0, 0], ["Br", "2i", 0.1927, 0.9922, 0.6859], ["Br", "2i", 0.281, 0.9411, 0.1715], ["Br", "2i", 0.2941, 0.5042, 0.2781]], "relaxed_in": "r²SCAN+rVV10", "starting_structure": "a calculated one, made by putting other elements into a structure from the Materials Project or the Crystallography Open Database and relaxing it with the learned potential PET-OMat"}, "values": {"band_gap_eV": 2.95, "gap_type": "indirect", "valence_top_at": "zone-boundary point k = (0, 0, 0.5)", "conduction_bottom_at": "zone-boundary point k = (0.5, −0.5, 0)", "least_direct_gap_eV": 3.05, "least_direct_gap_at": "zone-boundary point k = (0.5, −0.5, 0)", "band_gap_with_spin_orbit_eV": null}, "ground_state": {"method": "r²SCAN+rVV10", "program": "dft", "energy_above_hull_meV_per_atom": 7, "band_gap_eV": 0.93, "band_gap_with_spin_orbit_eV": 0.87, "magnetic_order": "ferromagnetic", "kind_of_order_is_decided_in_this_method": false}, "notes_on_the_results": {"notes": ["Both edges belong to the majority spin.", "HSE06 with spin–orbit coupling isn't set up here for magnets. The change that the coupling makes in r²SCAN+rVV10 would leave a gap of 2.89 eV, but what it does to this partly filled shell there needn't hold in HSE06.", "The remaining notes are on the crystal's structure and ground state.", "The crystal's relaxation began in space group R-3 with 9 atoms in the primitive cell, and didn't keep that symmetry.", "The crystal lies 7 meV per atom above another structure of this formula, one from Alexandria in space group P2_1/c.", "The magnetic order is undecided, since the lowest states are too close to rank with confidence. The spins lie 7.5 Å or more apart and hardly couple, so they would be paramagnetic at all but the lowest temperatures.", "The gap depends on the order: in r²SCAN+rVV10 and on the same k-points, another state, with opposed spins and no net moment, has a gap that is 0.07 eV wider."]}, "run_times": {"this_property": ["HSE06 single point with band energies, 2 runs (9 atoms, 3×3×3 k-mesh, bands at 8 k-points, spin-polarised): 6.5 to 11 min each on 16 vCPUs.", "PBEsol+U single point, 2 runs (9 atoms, 12 k-points, spin-polarised): 6 s to 2.5 min each on 4 vCPUs.", "PBEsol+U search for the lowest filling of the orbitals (9 atoms, 12 k-points, spin-polarised, light settings): 2.1 min on 4 vCPUs (Intel Xeon 6975P-C).", "Together these used 5.0 vCPU-hours."]}}